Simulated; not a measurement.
{"formula": "BaP2O6", "space_group": "P2_1/c", "property": "orbital make-up of the electronic states", "method": {"name": "r²SCAN, with Löwdin's projections of the states", "program": "our DFT code", "known_error": "In our tests on 61 crystals, our DFT code and VASP agreed within 0.05 eV on a centre and 1 point on a share nine times in ten, but another choice of orbitals often changes a share by 10 to 60% of itself, and typically moves a centre by 0.1 eV, or by 0.3 for an early metal's d and 0.7 for a metal's p."}, "notes": ["Our DFT code projects the states on free atoms' orbitals, made orthogonal by Löwdin's method, and our own script averages over energy, so counts and shares are approximate.", "A shell's centre is the mean energy of the middle 80% of its filled states, over all its element's atoms, and its marks are the means around their 10% and 90% points. Its count includes its share of the bonds, so a formally empty shell has one too.", "What a shell has below the lowest energy that is counted, as in the 2s bands of N, O and F, is left out, so its count can be short.", "Energies are from the valence-band top, and states are counted down to −12 eV, or −17 for Ba 5p. A shell may have gaps between its marks, so its centre is a mean and needn't be a level. Weight in a distant band can pull a mark far out, and the centre too.", "The shares of the highest filled and the lowest empty state are means over any states that are degenerate with them. Those within 0.3 eV can differ, since a flatter band nearby can outweigh that state.", "The empty d shell of Ba is projected on for the shares, and not for the counts.", "The d shell of Ba is wide enough to take in part of the neighbours' states, so its weight in the filled states can be too high.", "These states are calculated without spin–orbit coupling, which would split Ba 5p.", "The remaining notes are on the crystal's structure and ground state.", "The gap in r²SCAN is typically 20 to 30% too narrow, by our tests."], "caution": "Some of these results are doubtful; see the notes after them.", "structure": {"cell": {"a": 7.539, "b": 6.932, "c": 11.783, "beta": 124.72}, "sites": [["Ba", "4e", 0.1805, 0.0967, 0.3236], ["P", "4e", 0.2069, 0.7045, 0.5781], ["P", "4e", 0.4565, 0.6068, 0.3363], ["O", "4e", 0.0648, 0.6836, 0.6281], ["O", "4e", 0.1134, 0.7255, 0.9357], ["O", "4e", 0.2901, 0.0302, 0.8174], ["O", "4e", 0.3171, 0.0029, 0.1021], ["O", "4e", 0.4069, 0.6591, 0.1849], ["O", "4e", 0.4985, 0.7087, 0.9128]], "relaxed_in": "r²SCAN", "starting_structure": "a measured one from the Crystallography Open Database"}, "values": {"filled_shells": {"Ba 5p": {"electrons_per_atom": 6.0, "centre_eV": -9.65, "lower_mark_eV": -9.9, "upper_mark_eV": -8.1}, "P 3p": {"electrons_per_atom": 1.1, "centre_eV": -5.34, "lower_mark_eV": -9.9, "upper_mark_eV": -1.6}, "O 2p": {"electrons_per_atom": 5.1, "centre_eV": -2.59, "lower_mark_eV": -7.0, "upper_mark_eV": -0.4}}, "shares_within_0.3_eV_of_the_valence_band_top_percent": {"O 2p": 97, "Ba 5d": 1, "P 3p": 1, "the rest": 2}, "shares_within_0.3_eV_of_the_conduction_band_bottom_percent": {"Ba 5d": 7, "O 2p": 4, "P 3p": 1, "the rest": 88}, "shares_of_the_highest_filled_state_percent": {"O 2p": 97, "P 3p": 1, "Ba 5d": 1, "the rest": 2}, "shares_of_the_lowest_empty_state_percent": {"Ba 5d": 5, "O 2p": 3, "the rest": 92}}, "ground_state": {"method": "r²SCAN", "program": "our DFT code", "energy_above_hull_meV_per_atom": 0, "magnetic_order": "none"}, "notes_on_the_results": {"notes": ["The highest energy at which Ba 5p holds most of the states is −9.33 eV, and the next band begins 0.45 eV above that.", "The rest of the states lies in shells that aren't named, such as most elements' outer s, or in no orbital, as between the atoms. At the conduction-band bottom it is so large that the named shells are a poor description. Most metals' empty p shells aren't projected on, so their neighbours' counts and shares take in part of that weight."]}, "run_times": {"this_property": ["Our DFT code, r²SCAN single point with density of states, 2 runs (36 atoms, 48 k-points, 384-point k-mesh for the density of states): 80 s each on 16 vCPUs (AMD EPYC).", "Of these, the runs added for the analysis of the shells (methods run: r²SCAN) used 21 vCPU-minutes.", "Of these, the runs added for the analysis of the band edges (methods run: r²SCAN) used 21 vCPU-minutes.", "A calculation may also rest on runs that weren't added for it."]}}